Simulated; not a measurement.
{"formula": "Yb2ZnSe4", "space_group": "Fd-3m", "property": "orbital make-up of the electronic states", "method": {"name": "r²SCAN+rVV10, with Löwdin's projections of the states", "program": "our DFT code", "known_error": "In our tests on 61 crystals, our DFT code and VASP agreed within 0.05 eV on a centre and 1 point on a share nine times in ten, but another choice of orbitals often changes a share by 10 to 60% of itself, and typically moves a centre by 0.1 eV, or by 0.3 for an early metal's d and 0.7 for a metal's p."}, "notes": ["Our DFT code projects the states on free atoms' orbitals, made orthogonal by Löwdin's method, and our own script averages over energy, so counts and shares are approximate.", "A shell's centre is the mean energy of the middle 80% of its filled states, over all its element's atoms, and its marks are the means around their 10% and 90% points. Its count includes its share of the bonds, so a formally empty shell has one too.", "In our tests against measurement (in arXiv:1505.05245 and arXiv:2007.11150), r²SCAN put the d states of Zn and Cd 1.6 to 3.2 eV too high.", "Energies are from the Fermi level, and states are counted down to −12 eV, or −17 for Yb 5d, Zn 3d and Se 4p. A shell may have gaps between its marks, so its centre is a mean and needn't be a level. Weight in a distant band can pull a mark far out, and the centre too.", "Densities of states are of both spins, and are converged to about 5%, except beside narrow peaks and in dips. Those at the Fermi level are averaged over about 0.1 eV, so beside a steep edge they take in its tail.", "The rest of the states lies in shells that aren't named, such as most elements' outer s, or in no orbital, as between the atoms. Most metals' empty p shells aren't projected on, so their neighbours' counts and shares take in part of that weight.", "The d shell of Yb is wide enough to take in part of the neighbours' states, so its weight in the filled states and at the Fermi level can be too high.", "These states are calculated without spin–orbit coupling, which would split Se 4p and Yb 4f.", "The remaining notes are on the crystal's structure and ground state.", "A real form can lie above another if it is made at high pressure or temperature. DFT can also misrank two forms, as r²SCAN puts rutile above anatase, and hcp Co above bcc.", "r²SCAN binds trivalent Yb too weakly, by about 0.6 eV for each Yb atom beyond its usual error, and divalent YbCl₂ by 0.4, in our tests against measurement. It also puts Yb's filled 4f levels too high, which narrows the gap of a compound of divalent Yb or closes it.", "r²SCAN+rVV10 can give a metal moments that are too large, or that the real one lacks, and can choose the wrong order."], "caution": "The crystal's structure or ground state is in some doubt; see the notes after the results.", "values": {"filled_shells": {"Yb 5d": {"electrons_per_atom": 1.9, "centre_eV": null, "lower_mark_eV": null, "upper_mark_eV": -1.0}, "Yb 4f": {"electrons_per_atom": 13.3, "centre_eV": -1.39, "lower_mark_eV": -2.0, "upper_mark_eV": -0.7}, "Zn 3d": {"electrons_per_atom": 10.0, "centre_eV": -6.38, "lower_mark_eV": -6.5, "upper_mark_eV": -6.2}, "Se 4p": {"electrons_per_atom": 4.7, "centre_eV": -1.87, "lower_mark_eV": -3.8, "upper_mark_eV": -0.6}}, "states_at_the_fermi_level_per_eV_per_atom": 0.38, "mean_states_per_eV_per_atom_in_ranges_from_the_fermi_level": {"−1.5 to 0 eV": 2.11, "−0.3 to 0 eV": 0.55, "0 to 0.3 eV": 0.74, "0 to 1.5 eV": 0.19}, "shares_at_the_fermi_level_percent": {"Yb 4f": 76, "Se 4p": 21, "Yb 5d": 2, "the rest": 1}, "states_at_the_fermi_level_per_eV_per_atom_of_its_element": {"Yb 5d": 0.029, "Yb 4f": 1.0, "Zn 3d": 0.005, "Se 4p": 0.14}}, "structure": {"origin_choice": 2, "cell": {"a": 11.292}, "sites": [["Yb", "16c", 0, 0, 0], ["Zn", "8b", 0.375, 0.375, 0.375], ["Se", "32e", 0.2492, 0.2492, 0.2492]], "relaxed_in": "r²SCAN+rVV10", "starting_structure": "a calculated one from the Materials Project"}, "ground_state": {"method": "r²SCAN+rVV10", "program": "our DFT code", "energy_above_hull_meV_per_atom": 95, "magnetic_order": "antiferromagnetic"}, "notes_on_the_results": {"notes": ["Part of Yb 5d lies far down, among the s bands, which pull its lower mark down to −12.2 eV, and can pull its centre too, which comes out at −4.24 eV, so neither is given as a value.", "Within 1.5 eV of the Fermi level the density of states, per eV and atom and averaged over about 0.1 eV, is highest (7.32) at the lower end of that range. Unaveraged, it is under 0.002, as in a gap or a very light band, from about +0.55 to +1.25 eV.", "The remaining notes are on the crystal's structure and ground state.", "Another structure of this formula, one built by analogy with a form of Yb₂ZnS₄, in space group Pnma, lies 10 meV per atom below the crystal.", "With an open 4f shell on Yb, the crystal may really have a gap: in our tests r²SCAN left none in NaYbS₂, to which HSE06 gave 2.2 eV.", "Spin–orbit coupling takes the ground state's density of states at the Fermi level from 0.38 to 0.55 per eV per atom. So large a change may come from a sharp peak, and is then unreliable."]}, "run_times": {"this_property": ["Our DFT code, r²SCAN+rVV10 single point with density of states (28 atoms, 100 k-points, 486-point k-mesh for the density of states, spin-polarised): 7.0 min on 16 vCPUs (AMD EPYC)."]}}